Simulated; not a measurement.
{"formula": "Mo4O11", "space_group": "Pnma", "property": "relaxed structure and formation energy", "method": {"name": "r²SCAN", "program": "dft", "known_error": "On oxides and halides in our tests, it missed measured formation enthalpies by 0.07 eV per atom and volumes by 1% on average. Its competing phases and elements may have used any of our builds. Put on one zero, their energies agreed within 0.13 meV per atom in nine of ten, but about one magnetic run in fifty ended in another state."}, "notes": ["A learned potential took the relaxation's first steps, and DFT finished it. No distortion of lower symmetry was looked for, except any that an order of spins or orbitals brings, so the crystal may be unstable against one.", "The hull is built from a list of measured and predicted phases of these elements, in the same method. Most of those were relaxed by a learned potential and then loosely by DFT, which in a few left the potential's cell as it was.", "In our tests the cohesive energies of 22 transition metals missed by 0.4 eV per atom on average, and a compound carries its elements' errors in proportion.", "The states at the Fermi level are averaged over about 0.1 eV.", "A label such as Mo1 counts that element's sites, in the structure's order.", "The formation energy is relative to bcc Mo and O₂ molecules."], "values": {"formation_energy_eV_per_atom": -2.109, "energy_above_hull_meV_per_atom": 0, "cohesive_energy_eV_per_atom": 5.69, "band_gap_eV": 0.0, "states_at_fermi_level_per_eV_per_atom": 0.11, "unenhanced_sommerfeld_coefficient_mJ_per_K2_per_mol_of_atoms": 0.27, "density_g_per_cm3": 4.07, "volume_Å3_per_atom": 15.21, "magnetic_order": "none", "dimensions_of_bonding": 3, "is_polar": false, "nearest_neighbours_Å": {"Mo–O": 1.75}, "neighbours": {"Mo1": "6 O at 1.88 to 1.99 Å [MoO₆ octahedron, angles 87 to 95°]", "Mo2 and Mo4": "6 O (3 at 1.76 to 1.82 and 3 at 2.06 to 2.12 Å) [MoO₆ octahedron, uneven bonds, angles 77 to 101°]", "Mo3": "4 O (2 at 1.75 and 2 at 1.77 Å) [MoO₄ tetrahedron, angles 108 to 115°]", "O1, O2, O5 and O6": "2 Mo at 1.78 to 1.99 Å (173 to 180° apart)", "O3, O4, O7 and O8": "2 Mo (1 at 1.75 to 1.77 and 1 at 2.06 to 2.12 Å) (150 to 169° apart)"}, "shortest_distances_of_other_pairs_Å": {"Mo–Mo": 3.74}, "lowest_mixture_of_other_formulas": [{"formula": "Mo9O25", "space_group": "P2/c", "share_of_atoms": 0.971, "formation_energy_eV_per_atom": -2.108, "structure_is_from": "the Materials Project"}, {"formula": "MoO2", "space_group": "P2_1/c", "share_of_atoms": 0.029, "formation_energy_eV_per_atom": -2.11, "structure_is_from": "the Materials Project"}], "energy_above_that_mixture_meV_per_atom": -1}, "measured": ["Measured at an unlisted temperature: a = 24.490 Å, b = 5.457 Å and c = 6.752 Å (Arkiv foer Kemi 21, 365, 1963; COD 1527635). The relaxed volume is 1.2% larger. In the measured cell, the relaxed fractional coordinates put every atom within 0.07 Å of its measured place.", "Measured on Mo4O11 (γ): Sommerfeld coefficient 0.173 mJ/(K²·mol of atoms) (low-temperature specific heat).", "Measured on Mo4O11 (phase not stated): formation enthalpy -1.9411 eV/atom (298 K).", "Measured on Mo4O11 (phase not stated): formation enthalpy -2807 kJ/mol.", "Measured on Mo4O11 (phase not stated): formation enthalpy -2809.3 kJ/mol (298 K).", "Measured: volume 15.04 Å³/atom (diffraction)."], "structure": {"cell": {"a": 24.54, "b": 5.492, "c": 6.773}, "sites": [["Mo", "4c", 0.0287, 0.25, 0.1578], ["Mo", "4c", 0.1465, 0.25, 0.8041], ["Mo", "4c", 0.2946, 0.25, 0.6322], ["Mo", "4c", 0.4135, 0.25, 0.9801], ["O", "4a", 0, 0, 0], ["O", "4c", 0.0935, 0.25, 0.9835], ["O", "4c", 0.2235, 0.25, 0.678], ["O", "4c", 0.3357, 0.25, 0.8463], ["O", "4c", 0.4694, 0.25, 0.1573], ["O", "8d", 0.0632, 0.504, 0.3255], ["O", "8d", 0.1248, 0.0021, 0.6588], ["O", "8d", 0.1895, 0.0081, 0.9929]], "relaxed_in": "r²SCAN", "before_relaxation": {"source": "a measured one from the Crystallography Open Database", "space_group": "Pnma", "cell": {"a": 24.49, "b": 5.457, "c": 6.752}, "sites": [["Mo", "4c", 0.0286, 0.25, 0.1587], ["Mo", "4c", 0.1471, 0.25, 0.8028], ["Mo", "4c", 0.2946, 0.25, 0.6279], ["Mo", "4c", 0.4129, 0.25, 0.9784], ["O", "4a", 0, 0, 0], ["O", "4c", 0.094, 0.25, 0.9786], ["O", "4c", 0.2244, 0.25, 0.6819], ["O", "4c", 0.3353, 0.25, 0.8388], ["O", "4c", 0.4679, 0.25, 0.1591], ["O", "8d", 0.0641, 0.5057, 0.3249], ["O", "8d", 0.1268, 0.0094, 0.6586], ["O", "8d", 0.1902, 0.0065, 0.9892]]}}, "notes_on_the_results": {"notes": ["In r²SCAN+U the crystal comes out ferrimagnetic instead.", "Through their 6 O, Mo1, Mo2 and Mo4 each share corners with 6 Mo (Mo–O–Mo 150 to 180°). Through its 4 O, Mo3 shares corners with 4 Mo (Mo–O–Mo 150 to 166°).", "Another structure of this formula, a measured one (COD 1527634) in space group P2_1/c, lies 4 meV per atom below the crystal, which counts as a tie, and its volume is about 2% smaller.", "The relaxed crystal is itself among the listed phases, one from the Materials Project, and the Materials Project or the COD lists a sample in its space group.", "No lower state came from starting with parallel or opposed spins. The first, coarse run had moments, which died in the relaxation.", "Its Fermi level lies about 0.9 eV above a gap of about 1.3 eV, with 8 electrons between them for every 60 atoms."]}, "run_times": {"relaxation_and_ground_state": ["The learned potential PET-MAD, first guess at the structure, which DFT may not use (60 atoms): 30 s on 4 vCPUs (Intel Xeon).", "r²SCAN single point (60 atoms, 18 k-points, spin-polarised): 63 s on 4 vCPUs (AMD EPYC).", "r²SCAN single point (60 atoms, 120 k-points): 4 s on one H100 GPU.", "r²SCAN relaxation, 2 runs (60 atoms, 40 k-points, spin-polarised, 6 steps): 52 to 80 s each on 16 vCPUs (AMD EPYC).", "r²SCAN single point, 21 runs (light settings): from 12 s (60 atoms, 24 k-points) to 81 s (120 atoms, 12 k-points, spin-polarised) on 16 vCPUs (AMD EPYC), summing to 13 min.", "r²SCAN single point with band energies (60 atoms, 48 k-points, bands at 70 k-points): 61 s on 16 vCPUs (AMD EPYC).", "Together these used 4.5 vCPU-hours and 4 s of an H100."]}}